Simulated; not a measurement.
{"formula": "La2Pd3Ga5", "space_group": "Ibam", "property": "relaxed structure and formation energy", "method": {"name": "r²SCAN", "program": "dft", "known_error": "On alloys and other crystals with few anions or none in our tests, it missed measured formation enthalpies by 0.05 eV per atom and volumes by 1.5% on average. Its competing phases and elements may have used any of our builds. Put on one zero, their energies agreed within 0.13 meV per atom in nine of ten, but about one magnetic run in fifty ended in another state."}, "notes": ["A learned potential took the relaxation's first steps, and DFT finished it. No distortion of lower symmetry was looked for, except any that an order of spins or orbitals brings, so the crystal may be unstable against one.", "The hull is built from a list of measured and predicted phases of these elements, in the same method. Most of those were relaxed by a learned potential and then loosely by DFT, which in a few left the potential's cell as it was.", "In our tests the cohesive energies of 22 transition metals missed by 0.4 eV per atom on average, and a compound carries its elements' errors in proportion.", "The states at the Fermi level are averaged over about 0.1 eV.", "A label such as Pd1 counts that element's sites, in the structure's order.", "The formation energy is relative to double hcp La, fcc Pd (ferromagnetic in r²SCAN, unlike the real metal; the moments lower that metal by about 10 meV per Pd atom) and α-Ga.", "Our list of phases has no other structure of this formula, so none was compared."], "values": {"formation_energy_eV_per_atom": -0.854, "energy_above_hull_meV_per_atom": 0, "cohesive_energy_eV_per_atom": 4.29, "band_gap_eV": 0.0, "states_at_fermi_level_per_eV_per_atom": 0.56, "unenhanced_sommerfeld_coefficient_mJ_per_K2_per_mol_of_atoms": 1.32, "density_g_per_cm3": 8.04, "volume_Å3_per_atom": 19.54, "magnetic_order": "none", "dimensions_of_bonding": 3, "is_polar": false, "nearest_neighbours_Å": {"Pd–Ga": 2.55, "La–Ga": 3.2}, "neighbours": {"La": "10 Ga at 3.20 to 3.45 Å and 7 Pd at 3.21 to 3.74 Å", "Pd1": "6 Ga (4 at 2.55 and 2 at 2.75 Å), 2 Pd at 2.94 Å and 4 La at 3.64 Å", "Pd2": "5 Ga (2 at 2.55, 1 at 2.56 and 2 at 2.59 Å) and 4 La (2 at 3.21, 1 at 3.39 and 1 at 3.43 Å)", "Ga1": "4 Pd at 2.55 Å, 2 Ga at 2.94 Å and 4 La at 3.27 Å", "Ga2": "3 Pd (2 at 2.59 and 1 at 2.75 Å), 4 Ga (2 at 2.63 and 2 at 2.94 Å) and 4 La (2 at 3.37 and 2 at 3.38 Å)", "Ga3": "3 Pd (2 at 2.55 and 1 at 2.56 Å), 2 Ga at 2.63 Å and 4 La (2 at 3.20, 1 at 3.26 and 1 at 3.45 Å)"}, "lowest_mixture_of_other_formulas": [{"formula": "LaPd2Ga2", "space_group": "P4/nmm", "share_of_atoms": 0.5, "formation_energy_eV_per_atom": -0.87, "structure_is_from": "the Materials Project"}, {"formula": "LaPdGa3", "space_group": "Cmcm", "share_of_atoms": 0.5, "formation_energy_eV_per_atom": -0.816, "structure_is_by_analogy": true}], "energy_above_that_mixture_meV_per_atom": -11}, "structure": {"cell": {"a": 10.416, "b": 12.782, "c": 5.871}, "sites": [["La", "8j", 0.2265, 0.3658, 0], ["Pd", "4a", 0, 0, 0.25], ["Pd", "8j", 0.1023, 0.6405, 0], ["Ga", "4b", 0.5, 0, 0.25], ["Ga", "8g", 0, 0.2151, 0.25], ["Ga", "8j", 0.1567, 0.1022, 0]], "relaxed_in": "r²SCAN", "before_relaxation": {"source": "a calculated one from the Alexandria database", "space_group": "Ibam", "cell": {"a": 10.48, "b": 12.874, "c": 5.894}, "sites": [["La", "8j", 0.2256, 0.3647, 0], ["Pd", "4a", 0, 0, 0.25], ["Pd", "8j", 0.1017, 0.6419, 0], ["Ga", "4b", 0.5, 0, 0.25], ["Ga", "8g", 0, 0.2133, 0.25], ["Ga", "8j", 0.1599, 0.0998, 0]]}}, "notes_on_the_results": {"notes": ["No lower state came from starting with parallel spins."]}, "run_times": {"relaxation_and_ground_state": ["The learned potential PET-MAD, first guess at the structure, which DFT may not use (20 atoms): 15 s on 4 vCPUs (AMD EPYC).", "r²SCAN single point, 2 runs (20 atoms): 33 s (96 k-points, light settings) and 34 s (24 k-points, spin-polarised) on 4 vCPUs (Intel Xeon).", "r²SCAN single point, 3 runs (20 atoms): from 15 s (96 k-points, spin-polarised, light settings) to 36 s (288 k-points) on 16 vCPUs (Intel Xeon), summing to 75 s.", "r²SCAN relaxation (20 atoms, 96 k-points, 6 steps): 29 s on 16 vCPUs (Intel Xeon).", "r²SCAN single point with band energies (20 atoms, 135 k-points, bands at 116 k-points): 44 s on 16 vCPUs (Intel Xeon).", "Together these used 45 vCPU-minutes."]}}